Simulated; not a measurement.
{"formula": "Hg2IrF8", "space_group": "C2/m", "property": "electric field gradients and quadrupole couplings", "method": {"name": "r²SCAN", "program": "dft", "known_error": "These runs use the DFT code's usual PAW data, as the ground state did."}, "notes": ["The gradients are for atoms at rest. Vzz is the tensor's principal value of largest size. A coupling is the size of eQVzz/h, for the isotope's tabulated quadrupole moment Q (Stone, IAEA, INDC(NDS)-0833, 2021). A site's number counts its element's sites in the structure's order.", "Spin–orbit coupling is left out, which can move the gradients at and beside Hg and Ir. In our tests it moved some heavy elements' by next to nothing, and Bi's in Bi₂Se₃ by over half.", "We haven't compared a gradient at Hg with measurement, so the known error doesn't cover it.", "The gradients are those of the magnetic state, whose order, uneven filling of the orbitals or slight distortion can give a site a gradient or an asymmetry that the structure's symmetry forbids. Where it makes a site's atoms differ, the largest is given. An NQR line leaves out the hyperfine field of that order, which would split it.", "The gradient at Ir depends on how its open d shell is filled, which spin–orbit coupling, left out here, can change. In our tests on four salts of Fe with nearly degenerate d orbitals, the splittings were mostly 1.6 to 3 times too large.", "The remaining notes are on the crystal's structure and ground state.", "The magnetic orders were compared without spin–orbit coupling, which is strong on Ir, and can change which is lowest.", "r²SCAN can choose the wrong magnetic order, or give one to a crystal that really has none."], "caution": "The crystal's structure or ground state is in some doubt; see the notes after the results.", "structure": {"cell": {"a": 9.57, "b": 7.445, "c": 4.633, "beta": 109.65}, "sites": [["Hg", "4i", 0.3431, 0, 0.6385], ["Ir", "2a", 0, 0, 0], ["F", "4i", 0.121, 0, 0.7455], ["F", "4i", 0.41, 0, 0.1897], ["F", "8j", 0.1398, 0.1737, 0.2583]], "relaxed_in": "r²SCAN", "starting_structure": "a calculated one from the Alexandria database"}, "values": {"sites": {"Hg": {"Vzz_1e21_V_per_m2": 15.8, "asymmetry": 0.58, "Vzz_axis": "along b (towards a neighbouring F)", "isotope": "201Hg", "quadrupole_coupling_size_MHz": 148, "highest_NQR_line_MHz": 77.8}, "Ir": {"Vzz_1e21_V_per_m2": -41.6, "asymmetry": 0.49, "isotope": "191Ir", "quadrupole_coupling_size_MHz": 821, "highest_NQR_line_MHz": 426}, "F1": {"Vzz_1e21_V_per_m2": 19.2, "asymmetry": 0.43}, "F2": {"Vzz_1e21_V_per_m2": -9.84, "asymmetry": 0.12}, "F3": {"Vzz_1e21_V_per_m2": 16.4, "asymmetry": 0.38}}}, "ground_state": {"method": "r²SCAN", "program": "dft", "energy_above_hull_meV_per_atom": 2, "magnetic_order": "ferromagnetic", "kind_of_order_is_decided_in_this_method": false}, "notes_on_the_results": {"notes": ["The gradient at Ir is less sure than the known error says.", "The remaining notes are on the crystal's structure and ground state.", "The magnetic order is undecided, since the lowest states are too close to rank with confidence.", "Without a U, the gap in r²SCAN of a compound with moments on an open d shell can be several times too narrow.", "We don't give the band gap with spin–orbit coupling, which is in doubt."]}, "run_times": {"this_property": ["r²SCAN single point with electric field gradients (11 atoms, 256 k-points, spin-polarised): 3.1 min on 4 vCPUs (Intel Xeon)."]}}